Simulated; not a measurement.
{"formula": "ZnNi3O7", "space_group": "R-3", "property": "spin–orbit splittings at the band edges", "method": {"name": "r²SCAN with spin–orbit coupling", "program": "dft", "known_error": "In our tests on 11 semiconductors with no atom heavier than tellurium, r²SCAN's split-off energies were typically 5% under the measured ones (in Carrier and Wei, arXiv:cond-mat/0403409), while its gaps are usually too narrow, and its spin splittings have had only one test against measurement (Sakano et al., arXiv:1205.3005)."}, "notes": ["The bands, and so the gap, were made self-consistent with spin–orbit coupling, with no atom moved.", "The crystal has an inversion, which with time reversal keeps every level twofold, so no band's spins are split.", "Coordinates of k are in the reciprocal axes of the conventional cell.", "The remaining notes are on the crystal's structure and ground state.", "In a compound of low-spin Fe, Co or Ni without moments, the gap in r²SCAN+U can be too wide as well as too narrow."], "values": {"r²SCAN_gap_without_the_coupling_eV": 1.23, "r²SCAN_gap_with_the_coupling_eV": 1.22, "valence_top_at": "zone-boundary point k = (0, 0.5, 1)", "conduction_bottom_at": "near k = (0.29, 0.1, 0.03)", "valence_spin_splitting_meV": 0, "valence_spin_splitting_coefficient_α_eV_Å": 0, "conduction_spin_splitting_meV": 0, "conduction_spin_splitting_coefficient_α_eV_Å": 0}, "structure": {"cell": {"a": 7.371, "c": 14.057}, "sites": [["Zn", "6c", 0, 0, 0.1249], ["Ni", "18f", 0.0474, 0.2403, 0.6663], ["O", "6c", 0, 0, 0.2645], ["O", "18f", 0.0453, 0.2378, 0.4007], ["O", "18f", 0.0534, 0.2643, 0.927]], "relaxed_in": "r²SCAN+U (U = 2.4 eV on Ni)", "starting_structure": "a guess, made by putting other elements into another crystal's structure, and relaxing or resizing it with learned potentials"}, "ground_state": {"method": "r²SCAN+U", "program": "dft", "energy_above_hull_meV_per_atom": 115, "magnetic_order": "none"}, "notes_on_the_results": {"notes": ["Without the coupling, neither edge is a threefold level that lies clear of the other bands, so no split-off energy is given."]}, "run_times": {"this_property": ["r²SCAN single point (22 atoms, 50 k-points): 10 s on 4 vCPUs (AMD EPYC).", "r²SCAN single point (22 atoms, 175 k-points): 7 s on 16 vCPUs (AMD EPYC).", "r²SCAN single point with band energies, 2 runs (22 atoms, 50 k-points): 6 s (bands at 38 k-points) and 11 s (bands at 82 k-points) on 16 vCPUs (AMD EPYC).", "r²SCAN single point with band energies (22 atoms, 50 k-points, bands at 30 k-points): 20 s on 4 vCPUs (AMD EPYC).", "r²SCAN+SOC single point with band energies (22 atoms, 50 k-points, with a search for the band edges): 8.1 min on 16 vCPUs (AMD EPYC).", "Together these used 2.3 vCPU-hours."]}}